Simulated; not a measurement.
{"series": "added X (14.2 per nm², or 1 for each (1×1) cell of the unreconstructed face), on bare W(110)", "what_changes": "the halogen X", "about": "These values are gathered from the members' own records, and the series may have further members that aren't given here. A pair of members is compared in the methods that have both. The methods disagree on it if two put it in opposite orders, each by more than any stated margin, and it's otherwise too close to tell if one is within that margin. Signs are counted likewise. A percentage is null where the mean size is within the margin. Agreement between methods doesn't show that they're right.", "quantities": [{"quantity": "the mean energy of 1/2 X₂(g) → X(surface), in eV", "methods_and_checks": ["r²SCAN+rVV10, on the lowest structures that a search on learned potentials and DFT's relaxations found. A mean or a change counts from the starting surface. RPBE and rev-vdW-DF2 are single points on the r²SCAN+rVV10 structures and lattice, and of those only rev-vdW-DF2 has dispersion. The cell keeps the untreated lattice, so a modified layer can be strained. Energies have no zero-point, thermal or spin–orbit terms, and none is a barrier. Against measurements, r²SCAN+rVV10 overbound atoms on metals by a mean 12% of their bonds (28% for halogens), where RPBE erred by 5%, and its shifts of levels were off by 38%. Both missed our marks."], "members": [{"member": "F", "note": "The added atoms lie on the surface, and break none of its back bonds.", "r²SCAN+rVV10": -4.16, "RPBE": -3.42, "rev-vdW-DF2": -3.85}, {"member": "Cl", "note": "Back bonds broken in the cell: 6. Added atoms that lie beneath a neighbour: 2. Atoms other than H, N, O, S and halogens that lie over 1.2 Å from the starting places that they best match: 1 W (up to 6.7 Å; 1 lifted by over 1.5 Å, and at most 4.3).", "r²SCAN+rVV10": -2.17, "RPBE": -1.54, "rev-vdW-DF2": -1.97}, {"member": "Br", "note": "Back bonds broken in the cell: 6. Added atoms that lie beneath a neighbour: 1. Atoms other than H, N, O, S and halogens that lie over 1.2 Å from the starting places that they best match: 1 W (up to 7.5 Å; 1 lifted by over 1.5 Å, and at most 5.3). DFT also reached a lower structure, which doesn't count, as WBr₅ had come off it. The lowest that doesn't count lies 0.07 eV a cell below this one (under 1% of the first reaction's size). Its own record lists a doubt.", "r²SCAN+rVV10": -1.81, "RPBE": -1.21, "rev-vdW-DF2": -1.63}], "agreement": {"margin": 0.03, "all methods": {"on_each_member's_sign": {"agree": 3, "disagree": 0}, "on_each_pair's_order": {"agree": 3, "disagree": 0}}, "RPBE against r²SCAN+rVV10": {"on_each_member's_sign": {"agree": 3, "disagree": 0}, "on_each_pair's_order": {"agree": 3, "disagree": 0}, "mean_difference": 0.657, "mean_absolute_difference_as_percent_of_the_mean_size": 24.2, "mean_absolute_difference_in_changes_between_members_as_percent_of_their_mean_size": 6.0}, "rev-vdW-DF2 against r²SCAN+rVV10": {"on_each_member's_sign": {"agree": 3, "disagree": 0}, "on_each_pair's_order": {"agree": 3, "disagree": 0}, "mean_difference": 0.23, "mean_absolute_difference_as_percent_of_the_mean_size": 8.5, "mean_absolute_difference_in_changes_between_members_as_percent_of_their_mean_size": 5.5}}}, {"quantity": "the change of the work function, in eV", "methods_and_checks": [{"for": ["F"], "about": "r²SCAN+rVV10, on the lowest structures that a search on learned potentials and DFT's relaxations found. A mean or a change counts from the starting surface. RPBE and rev-vdW-DF2 are single points on the r²SCAN+rVV10 structures and lattice, and of those only rev-vdW-DF2 has dispersion. The cell keeps the untreated lattice, so a modified layer can be strained. Energies have no zero-point, thermal or spin–orbit terms, and none is a barrier. Against measurements, r²SCAN+rVV10 overbound atoms on metals by a mean 12% of their bonds (28% for halogens), where RPBE erred by 5%, and its shifts of levels were off by 38%. Both missed our marks."}, {"for": ["Cl", "Br"], "about": "r²SCAN+rVV10, on the lowest structures that a search on learned potentials and DFT's relaxations found. A mean or a change counts from the starting surface. RPBE and rev-vdW-DF2 are single points on the r²SCAN+rVV10 structures and lattice, and of those only rev-vdW-DF2 has dispersion. The cell keeps the untreated lattice, so a modified layer can be strained. Energies have no zero-point, thermal or spin–orbit terms, and none is a barrier. Against measurements, r²SCAN+rVV10 overbound atoms on metals by a mean 12% of their bonds (28% for halogens), where RPBE erred by 5%, and its shifts of levels were off by 38%. Both missed our marks. A rebuilt layer's shift of levels depends on the structure that its search ended in, which all the methods share. In 76 such layers a second search moved it by a mean 22% (0.24 eV) in r²SCAN+rVV10, and by up to 2 eV, with a change of sign. It moved 78 plain overlayers' shifts by a mean 4%, and seven of those by 0.05 to 0.5 eV."}], "members": [{"member": "F", "r²SCAN+rVV10": 0.59, "RPBE": 0.53, "rev-vdW-DF2": 0.6}, {"member": "Cl", "RPBE": 0.77, "rev-vdW-DF2": 0.61}, {"member": "Br", "note": "Its own record lists a doubt.", "r²SCAN+rVV10": 0.7, "RPBE": 0.61, "rev-vdW-DF2": 0.44}]}, {"quantity": "the energy to take off WX₄(g), in eV", "methods_and_checks": ["r²SCAN+rVV10. Each value is one local removal from the lowest structure that a search found, with ligands from within 5 Å. What stays behind was only relaxed, so a value is an upper bound, and can jump by several eV between members with the atom that was within reach and how well its hole heals. All the methods share those structures, so their agreement doesn't make such a jump a trend in etching. None has been checked against a measurement. RPBE and rev-vdW-DF2 are single points on the r²SCAN+rVV10 structures and lattice, and of those only rev-vdW-DF2 has dispersion. The cell keeps the untreated lattice, so a modified layer can be strained. Energies have no zero-point, thermal or spin–orbit terms, and none is a barrier."], "members": [{"member": "F", "note": "Bonds cut: 6 W–W and 7 W–F. It had 3 of its 4 ligands, and took 1 from other atoms.", "r²SCAN+rVV10": 6.06, "RPBE": 2.81, "rev-vdW-DF2": 4.97}, {"member": "Cl", "note": "Bonds cut: 2 W–Cl. It had 4 of its 4 ligands already. With the rest in its lowest known form it would be 0.41 eV in r²SCAN+rVV10.", "RPBE": -0.18, "rev-vdW-DF2": 1.06}]}, {"quantity": "the energy to take off WX₅(g), in eV", "methods_and_checks": ["r²SCAN+rVV10. Each value is one local removal from the lowest structure that a search found, with ligands from within 5 Å. What stays behind was only relaxed, so a value is an upper bound, and can jump by several eV between members with the atom that was within reach and how well its hole heals. All the methods share those structures, so their agreement doesn't make such a jump a trend in etching. None has been checked against a measurement. RPBE and rev-vdW-DF2 are single points on the r²SCAN+rVV10 structures and lattice, and of those only rev-vdW-DF2 has dispersion. The cell keeps the untreated lattice, so a modified layer can be strained. Energies have no zero-point, thermal or spin–orbit terms, and none is a barrier."], "members": [{"member": "Cl", "note": "Bonds cut: 2 W–Cl. It had 5 of its 5 ligands already.", "RPBE": -0.52, "rev-vdW-DF2": 1.06}, {"member": "Br", "note": "Bonds cut: 1 W–Br. It had 5 of its 5 ligands already. Its own record lists a doubt.", "r²SCAN+rVV10": 0.71, "RPBE": -0.57, "rev-vdW-DF2": 0.64}]}]}